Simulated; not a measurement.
{"formula": "TlGdSe4", "space_group": "P4/nbm", "property": "band gap", "method": {"name": "HSE06, without phonons or spin–orbit coupling, but for the values that name the coupling", "program": "dft", "known_error": "In our tests on 150 semiconductors to which it gave 1 to 4 eV, HSE06 missed the measured gap by 0.3 eV on average, and was up to about 1 eV too narrow in ionic ones."}, "notes": ["Whether the gap is direct is judged in the zone of the magnetic cell, which is twice as large as the crystal's primitive cell and folds its bands.", "That is with the moments along c, and is only an estimate, since a magnet's band edges may be other states in the two methods.", "The remaining notes are on the crystal's structure and ground state.", "r²SCAN+rVV10 can choose the wrong magnetic order, or give one to a crystal that really has none."], "structure": {"origin_choice": 2, "cell": {"a": 6.256, "c": 8.21}, "sites": [["Tl", "2a", 0.25, 0.25, 0], ["Gd", "2b", 0.25, 0.25, 0.5], ["Se", "8m", 0.1148, 0.8852, 0.2883]], "relaxed_in": "r²SCAN+rVV10", "starting_structure": "a calculated one, made by putting other elements into a structure from the Materials Project or the Crystallography Open Database and relaxing it with the learned potential PET-OMat"}, "values": {"band_gap_eV": 1.13, "gap_type": "indirect", "least_direct_gap_eV": 2.12, "band_gap_with_spin_orbit_eV": 1.1}, "ground_state": {"method": "r²SCAN+rVV10", "program": "dft", "energy_above_hull_meV_per_atom": 0, "band_gap_eV": 0.73, "band_gap_with_spin_orbit_eV": 0.7, "magnetic_order": "antiferromagnetic"}, "notes_on_the_results": {"notes": ["The gap with spin–orbit coupling is HSE06's, less the 0.03 eV that the coupling takes from the gap in r²SCAN+rVV10 on this structure."]}, "run_times": {"this_property": ["HSE06 single point with band energies (24 atoms, 16 k-points, bands at 6 k-points, spin-polarised): 1.9 min on 32 vCPUs (Intel Xeon).", "PBEsol+U single point (24 atoms, 9 k-points, spin-polarised): 15 s on 4 vCPUs (Intel Xeon).", "HSE06 single point (24 atoms, 16 k-points, spin-polarised): 72 s on 16 vCPUs (Intel Xeon).", "Together these used 82 vCPU-minutes."]}}